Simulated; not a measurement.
{"formula": "FeCo2Ge2", "space_group": "Pmma", "property": "plasma frequency and Fermi velocity", "method": {"name": "r²SCAN", "program": "The DFT code and BoltzTraP2 26.3.1", "known_error": "In our tests on 28 metals, its plasma frequencies missed the measured ones by 13% in the median and were mostly too high, most of all in the magnets Fe and FeSn, at 1.7 and 2.6 times the measured."}, "notes": ["BoltzTraP2 interpolated the bands from 280 irreducible k-points. The sums over the Fermi surface are at 300 K, without spin–orbit coupling. The plasma frequency is Drude's, unscreened. All electrons are taken to have one mean free path λ, which isn't calculated. Correlations that make electrons heavier are left out.", "These are the figures of the magnetic order that is given, and can change much with that order.", "The remaining notes are on the crystal's structure and ground state.", "r²SCAN puts the magnetic metals Cr, Fe and Co too low in energy beside many of their compounds, so one that has been made can seem unstable, most of all where that element is among its competing phases.", "r²SCAN can give a metal moments that are too large, or that the real one lacks, and can choose the wrong order."], "caution": "The crystal's structure or ground state is in some doubt; see the notes after the results.", "structure": {"cell": {"a": 4.974, "b": 3.788, "c": 6.719}, "sites": [["Fe", "2a", 0, 0, 0], ["Co", "2d", 0, 0.5, 0.5], ["Co", "2f", 0.25, 0.5, 0.165], ["Ge", "2e", 0.25, 0, 0.3828], ["Ge", "2f", 0.25, 0.5, 0.8044]], "relaxed_in": "r²SCAN", "starting_structure": "a calculated one from the Alexandria database"}, "values": {"plasma_frequency_eV": 4.21, "rms_fermi_velocity_1e5_m_per_s": 3.43, "resistivity_times_mean_free_path_1e-16_ohm_m2": 11.2, "lowest_plasma_frequency_eV": 2.92, "highest_plasma_frequency_eV": 5.54, "resistivity_times_mean_free_path_along_best_axis_1e-16_ohm_m2": 6.61, "resistivity_times_mean_free_path_along_worst_axis_1e-16_ohm_m2": 23.7, "spin_polarisation_of_current_percent": 24}, "ground_state": {"method": "r²SCAN", "program": "dft", "energy_above_hull_meV_per_atom": 110, "magnetic_order": "ferromagnetic", "kind_of_order_is_decided_in_this_method": false}, "notes_on_the_results": {"notes": ["The plasma frequency is 5.54 eV along b, 3.74 along a and 2.92 along c, with a root mean square of 4.21.", "The resistivity times λ is 6.61 × 10⁻¹⁶ Ω m² along b, 13.3 along a and 23.7 along c, with a harmonic mean of 11.2.", "The mean plasma frequency is 3.32 eV for the majority spin and 2.59 eV for the minority spin, which add in squares. In these sums the two spins have 0.19 and 0.54 states per eV and atom, with root-mean-square velocities of 5.26 and 2.46 × 10⁵ m/s. With one relaxation time, the current's spin polarisation is 24%, in favour of the majority spin.", "The remaining notes are on the crystal's structure and ground state.", "The magnetic order is undecided, since the lowest states are too close to rank with confidence."]}, "run_times": {"this_property": ["r²SCAN single point with band energies, 3 runs (10 atoms, 704 k-points, spin-polarised): from 19 s (bands at 108 k-points) to 29 s (bands at 320 k-points) on 16 vCPUs (AMD EPYC), summing to 71 s.", "BoltzTraP2, band interpolation and Boltzmann transport, 2 runs (10 atoms, 17 bands): 8 s (108 irreducible k-points) and 9 s (280 irreducible k-points) on 4 vCPUs (Intel Xeon).", "Together these used 20 vCPU-minutes."]}}